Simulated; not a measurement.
{"formula": "Sr6Os2ON6", "space_group": "R-3", "property": "band gap", "method": {"name": "HSE06, without phonons or spin–orbit coupling", "program": "dft", "known_error": "In our one test on a magnet of a 4d or 5d metal HSE06's gap was about 2 eV wider than the measured one, and in 44 magnetic insulators of 3d metals it missed by 0.7 eV on average."}, "notes": ["Whether the gap is direct is judged in the zone of the magnetic cell, which is twice as large as the crystal's primitive cell and folds its bands.", "HSE06 with spin–orbit coupling isn't set up here for magnets.", "Spin–orbit coupling, which is left out, may change this gap.", "An atomic sphere holds only a third to three quarters of a 4d or 5d ion's spin.", "The remaining notes are on the crystal's structure and ground state.", "The magnetic orders were compared without spin–orbit coupling, which is strong on Os, and can change which is lowest.", "r²SCAN can give a metal moments that are too large, or that the real one lacks, and can choose the wrong order."], "caution": "Some of these results are doubtful; see the notes after them.", "values": {"band_gap_eV": 0.45, "gap_type": "indirect", "least_direct_gap_eV": 0.52, "band_gap_with_spin_orbit_eV": null, "sizes_of_the_largest_moments_within_atomic_spheres_μB": {"Os": 0.55, "N": 0.15}}, "structure": {"cell": {"a": 7.672, "c": 16.29}, "sites": [["Sr", "18f", 0.0185, 0.4314, 0.7475], ["Os", "6c", 0, 0, 0.2493], ["O", "3a", 0, 0, 0], ["N", "18f", 0.0118, 0.2438, 0.2482]], "relaxed_in": "r²SCAN", "starting_structure": "a calculated one, made by putting other elements into a structure from the Materials Project or the Crystallography Open Database and relaxing it with the learned potential PET-OMat"}, "ground_state": {"method": "r²SCAN", "program": "dft", "energy_above_hull_meV_per_atom": 0, "band_gap_eV": 0.0, "band_gap_with_spin_orbit_eV": 0.0, "magnetic_order": "antiferromagnetic", "kind_of_order_is_decided_in_this_method": false}, "notes_on_the_results": {"notes": ["HSE06 can hold up moments and open a false gap in a compound of a 4d or 5d metal that is really a metal, as many ruthenates and molybdates are.", "The remaining notes are on the crystal's structure and ground state.", "The magnetic order is undecided, since the lowest states are too close to rank with confidence.", "The ground state's Fermi level lies about 0.2 eV below a gap of about 0.4 eV, with 2 holes between them for every 30 atoms.", "Spin–orbit coupling takes the ground state's density of states at the Fermi level from 0.30 to 0.17 per eV per atom."]}, "run_times": {"this_property": ["HSE06 single point (30 atoms, 32 k-points, spin-polarised): 47 s on 16 vCPUs (AMD EPYC).", "HSE06 single point (30 atoms, 32 k-points, spin-polarised): 82 s on 32 vCPUs (Intel Xeon).", "PBEsol+U single point, 4 runs (30 atoms, 4 k-points, spin-polarised): 8 to 21 s each on 4 vCPUs (Intel Xeon), summing to 54 s.", "PBEsol+U search for the lowest filling of the orbitals (30 atoms, 4 k-points, spin-polarised, light settings): 24 s on 4 vCPUs (Intel Xeon).", "HSE06 single point with band energies (30 atoms, 32 k-points, bands at 3 k-points, spin-polarised): 2.5 min on 32 vCPUs (Intel Xeon).", "Together these used 2.4 vCPU-hours."]}}